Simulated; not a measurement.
{"formula": "Mg2TaN3", "space_group": "Cmc2_1", "property": "band gap", "method": {"name": "HSE06, without phonons or spin–orbit coupling, but for the values that name the coupling", "program": "dft"}, "notes": ["The change that spin–orbit coupling makes to the gap is from HSE06 made self-consistent with it.", "Coordinates of k are in the reciprocal axes of the conventional cell."], "values": {"band_gap_eV": 4.17, "gap_type": "indirect", "valence_top_at": "zone-boundary point k = (0, 0, 0.5)", "conduction_bottom_at": "zone-boundary point k = (1, 0, 0)", "least_direct_gap_eV": 4.33, "least_direct_gap_at": "zone-boundary point k = (1, 0, 0)", "band_gap_with_spin_orbit_eV": 4.14, "least_direct_gap_with_spin_orbit_eV": 4.3}, "structure": {"cell": {"a": 10.123, "b": 5.94, "c": 5.259}, "sites": [["Mg", "8b", 0.1696, 0.1612, 0], ["Ta", "4a", 0, 0.3321, 0.4995], ["N", "4a", 0, 0.3498, 0.876], ["N", "8b", 0.1557, 0.176, 0.3994]], "relaxed_in": "r²SCAN", "starting_structure": "a calculated one from the Materials Project"}, "ground_state": {"method": "r²SCAN", "program": "dft", "energy_above_hull_meV_per_atom": 53, "band_gap_eV": 3.42, "band_gap_with_spin_orbit_eV": 3.38, "magnetic_order": "none"}, "notes_on_the_results": {"notes": ["The remaining notes are on the crystal's structure and ground state.", "The crystal lies 53 meV per atom above another structure of this formula, one built by analogy with a form of Mg₂NbN₃, in space group C2/m."], "on_the_method": {"known_error": "In our tests on crystals other than halides to which it gave 4 to 6 eV, HSE06 missed 14 measured band gaps by 0.4 eV on average, nearly always too narrow, and 28 edges of absorption by as much, either way."}}, "run_times": {"this_property": ["HSE06 single point with band energies, 2 runs (12 atoms, 36 k-points): 18 s (bands at 5 k-points) and 18 s (bands at 2 k-points) on 16 vCPUs.", "HSE06+SOC single point with band energies (12 atoms, 36 k-points, bands at 2 k-points): 2.0 min on 16 vCPUs (AMD EPYC).", "Together these used 42 vCPU-minutes."]}}